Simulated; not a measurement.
{"formula": "TiFeNiZn", "space_group": "F-43m", "property": "orbital make-up of the electronic states", "method": {"name": "r²SCAN, with Löwdin's projections of the states", "program": "our DFT code", "known_error": "In our tests on 61 crystals, our DFT code and VASP agreed within 0.05 eV on a centre and 1 point on a share nine times in ten, but another choice of orbitals often changes a share by 10 to 60% of itself, and typically moves a centre by 0.1 eV, or by 0.3 for an early metal's d and 0.7 for a metal's p."}, "notes": ["Our DFT code projects the states on free atoms' orbitals, made orthogonal by Löwdin's method, and our own script averages over energy, so counts and shares are approximate.", "A shell's centre is the mean energy of the middle 80% of its filled states, over all its element's atoms, and its marks are the means around their 10% and 90% points. Its count includes its share of the bonds, so a formally empty shell has one too.", "In our tests against measurement (in arXiv:1505.05245 and arXiv:2007.11150), r²SCAN put the d states of Zn and Cd 1.6 to 3.2 eV too high.", "Energies are from the Fermi level, and states are counted down to −12 eV, or −17 for Ti 3d and Zn 3d. A shell may have gaps between its marks, so its centre is a mean and needn't be a level. Weight in a distant band can pull a mark far out, and the centre too.", "Densities of states are of both spins, and are converged to about 5%, except beside narrow peaks and in dips. Those at the Fermi level are averaged over about 0.1 eV, so beside a steep edge they take in its tail.", "The rest of the states lies in shells that aren't named, such as most elements' outer s, or in no orbital, as between the atoms. Most metals' empty p shells aren't projected on, so their neighbours' counts and shares take in part of that weight.", "The remaining notes are on the crystal's structure and ground state.", "r²SCAN puts the magnetic metals Cr, Fe and Co too low in energy beside many of their compounds, so one that has been made can seem unstable, most of all where that element is among its competing phases.", "r²SCAN can give a metal moments that are too large, or that the real one lacks, and can choose the wrong order."], "caution": "The crystal's structure or ground state is in some doubt; see the notes after the results.", "values": {"filled_shells": {"Ti 3d": {"electrons_per_atom": 3.1, "centre_eV": -1.95, "lower_mark_eV": -4.6, "upper_mark_eV": -0.4}, "Fe 3d": {"electrons_per_atom": 7.0, "centre_eV": -1.82, "lower_mark_eV": -3.6, "upper_mark_eV": -0.3}, "Ni 3d": {"electrons_per_atom": 8.8, "centre_eV": -2.26, "lower_mark_eV": -3.4, "upper_mark_eV": -1.2}, "Zn 3d": {"electrons_per_atom": 9.9, "centre_eV": -7.11, "lower_mark_eV": -7.3, "upper_mark_eV": -6.8}}, "states_at_the_fermi_level_per_eV_per_atom": 0.61, "mean_states_per_eV_per_atom_in_ranges_from_the_fermi_level": {"−1.5 to 0 eV": 1.01, "−0.3 to 0 eV": 0.91, "0 to 0.3 eV": 0.65, "0 to 1.5 eV": 0.56}, "shares_at_the_fermi_level_percent": {"Fe 3d": 46, "Ti 3d": 20, "Ni 3d": 16, "Zn 3d": 1, "the rest": 17}, "states_at_the_fermi_level_per_eV_per_atom_of_its_element": {"Ti 3d": 0.48, "Fe 3d": 1.12, "Ni 3d": 0.38, "Zn 3d": 0.019}}, "structure": {"cell": {"a": 5.853}, "sites": [["Ti", "4a", 0, 0, 0], ["Fe", "4c", 0.25, 0.25, 0.25], ["Ni", "4d", 0.75, 0.75, 0.75], ["Zn", "4b", 0.5, 0.5, 0.5]], "relaxed_in": "r²SCAN", "starting_structure": "a calculated one from the Open Quantum Materials Database"}, "ground_state": {"method": "r²SCAN", "program": "our DFT code", "energy_above_hull_meV_per_atom": 109, "magnetic_order": "antiferromagnetic"}, "notes_on_the_results": {"notes": ["Within 1.5 eV of the Fermi level the density of states, per eV and atom and averaged over about 0.1 eV, is highest (1.63) at −0.50 eV. It stays above half of that from −1.08 to −0.12 eV. Within 1.5 eV of the Fermi level it is lowest (0.44) at +0.40 eV.", "The remaining notes are on the crystal's structure and ground state.", "In its magnetic order, a distortion strains the crystal by up to 1.8%, which is averaged out in the structure that is given."]}, "run_times": {"this_property": ["Our DFT code, r²SCAN single point with density of states (8 atoms, 486 k-points, 3,072-point k-mesh for the density of states, spin-polarised): 71 s on 16 vCPUs (AMD EPYC)."]}}